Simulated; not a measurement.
{"formula": "K3Ni(CO3)(PO4)", "space_group": "Pmmn", "property": "Bader charges", "method": {"name": "r²SCAN+U (U = 2.4 eV on Ni), with Bader's analysis of the density", "program": "our DFT code", "known_error": "In our tests on over 100 crystals, our DFT code's and VASP's mean charges of an element differed by 0.01 e in the median, and by about 0.3 e at most, in perchlorates, where our DFT code's match a calculation with all the electrons."}, "notes": ["Sites are numbered by element in the order of the structure's list, and are given only where an element's atoms differ by 0.05 e or more.", "A Bader charge is not an oxidation state: in a salt it's usually smaller, and in an alloy it also counts how the atoms share the space.", "Our own script averages the atoms' charges, and gives any maximum of the density on a bond between two like atoms of a non-metal or metalloid to those atoms.", "The remaining notes are on the crystal's structure and ground state.", "In our tests on oxides of divalent Mn or Ni, the gap in r²SCAN with a U was mostly too narrow, by up to 1.8 eV.", "r²SCAN+U can choose the wrong magnetic order, or give one to a crystal that really has none."], "values": {"mean_charges_e": {"K": 0.87, "Ni": 1.41, "C": 2.32, "P": 3.86, "O": -1.46}, "charges_of_unlike_sites_e": {"O1": -1.34, "O2": -1.56, "O3": -1.57, "O4": -1.3}, "mean_basin_volumes_Å3": {"K": 18.3, "Ni": 9.1, "C": 3.3, "P": 2.8, "O": 15.2}}, "structure": {"origin_choice": 2, "cell": {"a": 5.568, "b": 6.727, "c": 9.433}, "sites": [["K", "2a", 0.25, 0.25, 0.0685], ["K", "4e", 0.25, 0.5107, 0.7011], ["Ni", "2b", 0.25, 0.75, 0.3451], ["C", "2b", 0.25, 0.75, 0.0815], ["P", "2a", 0.25, 0.25, 0.4184], ["O", "2b", 0.25, 0.75, 0.9464], ["O", "4e", 0.25, 0.0645, 0.3217], ["O", "4f", 0.0229, 0.25, 0.5114], ["O", "4f", 0.552, 0.25, 0.8457]], "relaxed_in": "r²SCAN+U (U = 2.4 eV on Ni)", "starting_structure": "a calculated one from the Alexandria database"}, "ground_state": {"method": "r²SCAN+U", "program": "our DFT code", "energy_above_hull_meV_per_atom": 0, "magnetic_order": "antiferromagnetic"}, "run_times": {"this_property": ["Our DFT code, r²SCAN+U single point with Bader charges (52 atoms, 60 k-points, spin-polarised): 2.2 min on 16 vCPUs (Intel Xeon)."]}}